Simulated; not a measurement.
{"formula": "Ag2CdSnSe3S", "space_group": "Cm", "property": "point defect", "of": {"defect": "F on S's site"}, "method": {"name": "HSE06 supercell at one k-point, with the atoms held where r²SCAN+rVV10 left them after a search in PBEsol, and corrected for its size", "program": "VASP 6.6.1, with our DFT code for the band gap and the permittivities, and pydefect 0.10.1 for the correction", "known_error": "Twenty donors' levels were 0.13 eV from measured ones on average, but the eight deeper than 0.1 eV were 0.3 off and the worst 1.2."}, "notes": ["Charges from +1 to −1 were calculated, in a supercell of 48 atoms whose images lie 11.2 Å apart. There, at one mean-value k-point, away from Γ, VASP relaxed twelve defect structures with PBEsol, and then, with r²SCAN+rVV10, the best at each charge that the defect held. A relaxation stops, often at its first step in the second functional, once it is predicted to gain under 4 meV more in the first or 8 meV in the second, and that gain is counted. One that runs out of steps may have up to 50 meV left. The size correction (after Kumagai and Oba) uses a static permittivity of 9.9 to 11.5 by axis, from our DFT code's perturbation theory with r²SCAN. That functional gives this crystal a direct gap of only 0.28 eV, so the permittivity is a rough one, from a coarse k-mesh that avoids the points of high symmetry.", "A shallow level's depth isn't the hybrid's own, since the model takes its mass and permittivity from the study in r²SCAN.", "The remaining notes are on the crystal's structure and ground state.", "r²SCAN+rVV10 puts Cu's and Ag's filled d levels too high, so such a compound's gap is typically 0.6 to 1.1 eV too narrow, and can close."], "caution": "Some of these results are doubtful; see the notes after them.", "values": {"host_band_gap_eV": 0.82, "stable_charges": [1, 0], "transition_levels": [{"charges": "+1/0", "above_valence_band_eV": 0.81, "below_conduction_band_eV": 0.01, "kind": "shallow donor"}]}, "structure": {"cell": {"a": 8.29, "b": 8.4, "c": 7.368, "beta": 123.9}, "sites": [["Ag", "4b", 0, 0.2329, 0], ["Cd", "2a", 0.4971, 0, 0.4806], ["Sn", "2a", 1.0028, 0, 0.4867], ["Se", "2a", 0.6324, 0, 0.2278], ["Se", "4b", 0.1202, 0.2434, 0.7351], ["S", "2a", 0.1245, 0, 0.253]], "relaxed_in": "r²SCAN+rVV10", "starting_structure": "a calculated one from the Open Quantum Materials Database"}, "ground_state": {"method": "r²SCAN+rVV10", "program": "our DFT code", "energy_above_hull_meV_per_atom": 18, "magnetic_order": "none"}, "notes_on_the_results": {"notes": ["VASP then ran HSE06 on three of the defect's structures and on the perfect cell, with the atoms held. Those are the states that were stable in r²SCAN or might become so, and the hybrid hasn't tested any other charge. The valence-band top is the perfect cell's highest level, moved by r²SCAN's step from its k-point to the true top, and the gap of 0.8 eV is HSE06's by our DFT code. These values leave out spin–orbit coupling, which narrows the ground state's gap by 0.03 eV.", "As the Fermi level rises through the gap, the defect's charge goes from +1 to 0. (+1/0) is shallow: no deeper state of its electron was found, and a hydrogen-like model with a calculated band mass of 0.097 free-electron masses binds it by roughly 0.011 eV. No negative state was found to be stable in the gap (though the crossing (+1/−1) lies only 0.13 eV inside the conduction band).", "Counting from the valence-band top, the study from r²SCAN+rVV10's energies, in the same gap, has (+1/−1) at 0.68 eV.", "At a charge of +1, it has 1 Sn at 2.03 Å and 1 Cd at 2.42 Å, where S had 1 Sn at 2.43 Å, 2 Ag at 2.49 Å and 1 Cd at 2.56 Å (of which 2 Ag are now 3.76 Å away), and lies 0.7 Å off the site, and 2 Ag atoms have moved 0.8 Å away from the defect's site.", "With so narrow a gap in r²SCAN the bands are far from parabolic, so the band mass is rough, and so is a shallow level's depth. Only the nearest neighbours are listed, so longer bonds may be left out."]}, "run_times": {"this_property": ["Our DFT code, r²SCAN single point, 2 runs (8 atoms): 12 s (45 k-points) and 30 s (180 k-points) on 4 vCPUs (AMD EPYC).", "Our DFT code, r²SCAN single point with band energies (8 atoms, 120 k-points, bands at 172 k-points): 19 s on 16 vCPUs (AMD EPYC).", "Our DFT code, r²SCAN single point with band energies, 2 runs (8 atoms): 17 s (100 k-points, bands at 4 k-points) and 21 s (120 k-points, bands at 5 k-points) on 4 vCPUs (AMD EPYC).", "Our DFT code, HSE06 single point with band energies, 2 runs (8 atoms, 75 k-points): 1.8 min (bands at 1 k-point) and 2.6 min (bands at 5 k-points) on 16 vCPUs.", "Our DFT code, HSE06 single point (8 atoms, 75 k-points): 2.3 min on 16 vCPUs (Intel Xeon).", "Our DFT code, r²SCAN DFPT permittivity and Born charges with their ground state (8 atoms, 45 k-points): 2.2 min on 16 vCPUs (AMD EPYC).", "Our DFT code, r²SCAN DFPT Γ-point phonons with their ground state (8 atoms, 45 k-points): 7.6 min on 16 vCPUs (AMD EPYC).", "pydefect, finite-size charge corrections, 16 runs: 2 to 3 s each on 4 vCPUs, summing to 39 s.", "Its runs, timed or not, include those on the perfect crystal, and the semilocal search for the defect's structures."]}}